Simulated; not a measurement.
{"formula": "Y2Pd", "space_group": "Pnma", "property": "pair of antisites", "of": {"defect": "Pd and Y on each other's sites", "charge": 0}, "method": {"name": "r²SCAN supercell, relaxed in a fixed cell", "program": "dft", "known_error": "It wasn't checked against measurement; in our tests larger cells changed it by up to 0.52 eV, and may change it by more where the two atoms aren't neighbours or leave their sites."}, "notes": ["Two nearby atoms of unlike elements, from among Pd and Y, were exchanged in a supercell of 48 atoms that repeats every 11.3 Å, and all atoms were relaxed in the fixed cell.", "An element's sites are numbered in the order in which the structure lists them."], "caution": "The crystal's structure or ground state is in some doubt; see the notes after the results.", "values": {"energy_to_exchange_two_nearby_atoms_eV": 2.31}, "structure": {"cell": {"a": 7.106, "b": 4.921, "c": 8.758}, "sites": [["Y", "4c", 0.0147, 0.25, 0.1689], ["Y", "4c", 0.1428, 0.25, 0.5837], ["Pd", "4c", 0.2408, 0.25, 0.9079]], "relaxed_in": "r²SCAN", "starting_structure": "a calculated one from the Open Quantum Materials Database"}, "ground_state": {"method": "r²SCAN", "program": "dft", "energy_above_hull_meV_per_atom": 5, "magnetic_order": "none"}, "notes_on_the_results": {"notes": ["The cheapest pair that stays exchanged is Pd–Y2 (2.86 Å), whose exchange takes 2.31 eV.", "The mean distance to the atoms that were nearest to each site goes from 2.92 to 3.14 Å with Y on Pd's site (4 Y and 1 Pd, which end at 2.66 to 3.31 Å) and from 2.95 to 2.85 Å with Pd on Y2's site (1 Y and 3 Pd, which end at 2.66 to 2.96 Å). Those atoms are each site's nearest before the swap, and needn't be so afterwards. The distances that shorten by 0.4 Å or more, to under 3.6 Å, are 1 Pd–Y from 3.45 to 2.81 Å and 2 Pd–Y from 3.54 to 3.02 Å. One Y atom moves by 0.7 Å.", "A learned potential (PET-OMat) gave DFT its first guesses, and found no other low minimum by pushing the atoms around this pair, leaving aside any in which it goes back. Also relaxed: Pd–Y2 (3.02 Å), 0.51 eV higher; Pd–Y1 (4.19 Å), 0.93 eV higher. Part of that comparison is only on the relaxation's coarser k-points. Pd–Y1 (2.79 Å), Pd–Y2 (2.92 Å), Pd–Y1 (3.13 Å) and Pd–Y1 (3.67 Å) don't count, since on relaxing one of the two atoms goes back to its own site. But the exchange of Pd–Y1 (2.79 Å) then leaves another defect, with an atom of Pd 2.7 Å from the nearest Pd site. That takes only about 1.7 eV, on the relaxation's k-points and with no further check, so the crystal may disorder more easily than its swap suggests.", "The remaining notes are on the crystal's structure and ground state.", "Learned potentials relaxed some other structures of this formula and put them higher, and DFT didn't calculate them, so one may still be lower."]}, "run_times": {"this_property": ["The learned potential PET-OMat, relaxations of a supercell with an antisite pair, 2 runs (48 atoms): 37 s (5 defect positions) and 81 s (2 defect positions) on 16 vCPUs (AMD EPYC).", "r²SCAN relaxation in a fixed cell, 14 runs (48 atoms, 16 k-points): from 38 s (4 steps) to 14 min (spin-polarised, 15 steps) on 16 vCPUs, summing to 46 min.", "r²SCAN single point, 21 runs: from 14 s (12 atoms, 500 k-points) to 6.1 min (48 atoms, 16 k-points, spin-polarised) on 16 vCPUs (AMD EPYC), summing to 69 min.", "r²SCAN single point (12 atoms, 64 k-points): 9 s on 4 vCPUs (AMD EPYC).", "Together these used 31 vCPU-hours.", "Its runs, timed or not, include those on the perfect crystal."]}}